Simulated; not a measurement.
{"formula": "AgInGe2O6", "space_group": "C2/c", "property": "Bader charges", "method": {"name": "r²SCAN, with Bader's analysis of the density", "program": "our DFT code", "known_error": "In our tests on over 100 crystals, our DFT code's and VASP's mean charges of an element differed by 0.01 e in the median, and by about 0.3 e at most, in perchlorates, where our DFT code's match a calculation with all the electrons."}, "notes": ["Sites are numbered by element in the order of the structure's list, and are given only where an element's atoms differ by 0.05 e or more.", "A Bader charge is not an oxidation state: in a salt it's usually smaller, and in an alloy it also counts how the atoms share the space.", "Our own script averages the atoms' charges, and gives any maximum of the density on a bond between two like atoms of a non-metal or metalloid to those atoms.", "The remaining notes are on the crystal's structure and ground state.", "r²SCAN puts Cu's and Ag's filled d levels too high, so such a compound's gap is typically 0.8 to 1.5 eV too narrow, and can close."], "structure": {"cell": {"a": 10.137, "b": 10.049, "c": 5.18, "beta": 98.53}, "sites": [["Ag", "4e", 0, 0.0763, 0.25], ["In", "4e", 0, 0.7227, 0.25], ["Ge", "8f", 0.1988, 0.4085, 0.279], ["O", "8f", 0.109, 0.2827, 0.115], ["O", "8f", 0.1317, 0.119, 0.6652], ["O", "8f", 0.1484, 0.4395, 0.5965]], "relaxed_in": "r²SCAN", "starting_structure": "a calculated one from the Alexandria database"}, "values": {"mean_charges_e": {"Ag": 0.7, "In": 2.04, "Ge": 2.45, "O": -1.27}, "charges_of_unlike_sites_e": {"O1": -1.25, "O2": -1.26, "O3": -1.31}, "mean_basin_volumes_Å3": {"Ag": 17.0, "In": 12.0, "Ge": 8.1, "O": 14.2}}, "ground_state": {"method": "r²SCAN", "program": "our DFT code", "energy_above_hull_meV_per_atom": 90, "magnetic_order": "none"}, "run_times": {"this_property": ["Our DFT code, r²SCAN single point with Bader charges (20 atoms, 144 k-points): 15 s on 16 vCPUs (AMD EPYC)."]}}